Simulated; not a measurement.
{"formula": "SrPd2Sb2", "space_group": "I4/mmm", "property": "phonon-limited electrical resistivity", "method": {"name": "An attempt at harmonic phonons and their coupling to the electrons by linear response in PBEsol, with spin–orbit coupling", "program": "dft", "known_error": "In our tests on 16 heavy metals it gave 0.6 to 1.3 times the measured resistivities, and typically 0.85 times."}, "notes": ["The second relaxation has no spin–orbit coupling.", "It's in PBEsol since we don't run r²SCAN's linear response with spin–orbit coupling.", "The remaining notes are on the crystal's structure and ground state.", "A real form can lie above another if it is made at high pressure or temperature. DFT can also misrank two forms, as r²SCAN puts rutile above anatase, and hcp Co above bcc."], "caution": "The crystal's structure or ground state is in some doubt; see the notes after the results.", "values": {"resistivity_300K_microohm_cm": null}, "structure": {"cell": {"a": 4.648, "c": 11.011}, "sites": [["Sr", "2a", 0, 0, 0], ["Pd", "4d", 0, 0.5, 0.25], ["Sb", "4e", 0, 0, 0.3687]], "relaxed_in": "r²SCAN", "starting_structure": "a calculated one from the Materials Project"}, "ground_state": {"method": "r²SCAN", "program": "dft", "energy_above_hull_meV_per_atom": 12, "magnetic_order": "none"}, "notes_on_the_results": {"notes": ["No value is given. In PBEsol it has an imaginary harmonic phonon, of 5.3i meV at Γ. The crystal may distort, or be held by its atoms' own motion, or the functional may be wrong. Over the two modes of that frequency, Pd has 61% of the atoms' mean square displacement and Sb 39%. That displacement is 100% in the plane of a and b. Of the mean square motion between Pd and its nearest neighbours (Sb), 1% is along the bonds and the rest across them. For the linear response, the crystal was first relaxed again in PBEsol, where its volume is 2.6% smaller.", "The remaining notes are on the crystal's structure and ground state.", "The crystal lies 12 meV per atom above another structure of this formula, one from the Materials Project in space group P4/nmm."]}, "run_times": {"this_property": ["PBEsol single point, 2 runs (5 atoms): 5 s (75 k-points) and 8 s (864 k-points) on 4 vCPUs (AMD EPYC).", "PBEsol relaxation (5 atoms, 400 k-points, 5 steps): 9 s on 4 vCPUs (AMD EPYC).", "PBEsol+SOC DFPT electron–phonon coupling with its ground state, Boltzmann resistivity and Eliashberg equations, stopped early after an imaginary phonon (5 atoms, 432 k-points, 16-point q-mesh): 5.3 min on 60 vCPUs (Intel Xeon).", "Together these used 5.4 vCPU-hours."]}}